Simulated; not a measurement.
{"formula": "C16H14Ag4I5N", "space_group": "Pc", "property": "effective masses", "method": {"name": "r²SCAN+rVV10 without spin–orbit coupling or phonons, as the bare bands' conductivity masses, averaged over each edge's carriers at 300 K", "program": "The DFT code and BoltzTraP2 26.3.1"}, "notes": ["The layers lie in the bc plane.", "A carrier's mass is the harmonic mean over directions.", "The distance to the next band is the least at one k-point, among the states within 0.1 eV of the edge.", "A density-of-states mass gives the effective density of states at 300 K, and can lie under the conductivity mass where a band isn't parabolic.", "Spin–orbit coupling on its heavy atoms can change the masses markedly.", "Spin–orbit coupling splits a degenerate valence top, and can make the holes' density-of-states mass lighter.", "Values are capped at 50 mₑ. A heavier mass is only rough, and the interpolation's noise can make it far too light.", "Coordinates of k are in the reciprocal axes of the conventional cell.", "The remaining notes are on the crystal's structure and ground state.", "r²SCAN+rVV10 puts Cu's and Ag's filled d levels too high, so such a compound's gap is typically 0.6 to 1.1 eV too narrow, and can close.", "With spin–orbit coupling a gap in r²SCAN+rVV10 is usually too narrow, so it needn't be nearer the real one than the gap without."], "caution": "Some of these results are doubtful; see the notes after them.", "values": {"electron_mass_mₑ": 8.4, "electron_masses_by_direction_mₑ": {"along b": 2.9, "at 13° from the normal to the ab plane": "over 50", "at 13° from a": "over 50"}, "electron_mass_within_layers_mₑ": 5.7, "electron_density_of_states_mass_mₑ": 6.0, "effective_density_of_conduction_states_at_300_K_per_cm3": 3.7e+20, "conduction_bottom_at": "Γ", "distance_to_the_next_conduction_band_eV": 0.0, "hole_mass_mₑ": 2.5, "hole_masses_by_direction_mₑ": {"along b": 0.88, "along c": 24, "normal to the bc plane": "over 50"}, "hole_mass_within_layers_mₑ": 1.7, "hole_density_of_states_mass_mₑ": 5.3, "effective_density_of_valence_states_at_300_K_per_cm3": 3.1e+20, "valence_top_at": "Γ", "distance_to_the_next_valence_band_eV": 0.0}, "structure": {"cell": {"a": 12.875, "b": 4.509, "c": 21.75, "beta": 112.34}, "sites": [["Ag", "2a", 0, -0.026, 0], ["Ag", "2a", 0.0705, 0.4705, 0.9325], ["Ag", "2a", 0.1215, 0.4947, 0.1486], ["Ag", "2a", 0.1589, 0.0202, 0.2468], ["C", "2a", 0.421, -0.022, 0.9382], ["C", "2a", 0.4272, 0.2314, 0.4865], ["C", "2a", 0.4797, 0.0128, 0.2115], ["C", "2a", 0.4965, 0.1832, 0.6676], ["C", "2a", 0.5181, 0.07, 0.93], ["C", "2a", 0.5307, 0.3507, 0.5266], ["C", "2a", 0.5376, 0.4131, 0.0769], ["C", "2a", 0.5669, 0.0899, 0.2717], ["C", "2a", 0.6027, 0.313, 0.6841], ["C", "2a", 0.6215, 0.049, 0.4698], ["C", "2a", 0.6278, 0.2596, 0.5178], ["C", "2a", 0.6714, 0.0326, 0.7881], ["C", "2a", 0.6919, 0.2378, 0.7449], ["C", "2a", 0.7256, 0.36, 0.1593], ["C", "2a", 0.7981, 0.3675, 0.7604], ["C", "2a", 0.8149, 0.4312, 0.2177], ["N", "2a", 0.6243, 0.5165, 0.6429], ["H", "2a", 0.3402, 0.0701, 0.9072], ["H", "2a", 0.3511, 0.3029, 0.4925], ["H", "2a", 0.3973, 0.1105, 0.1992], ["H", "2a", 0.4273, 0.2352, 0.6216], ["H", "2a", 0.4574, 0.3806, 0.082], ["H", "2a", 0.5131, 0.2367, 0.893], ["H", "2a", 0.5506, 0.2462, 0.3049], ["H", "2a", 0.562, 0.2014, 0.0624], ["H", "2a", 0.6976, 0.0214, 0.9638], ["H", "2a", 0.7091, 0.3536, 0.5476], ["H", "2a", 0.7402, -0.0249, 0.834], ["H", "2a", 0.7342, 0.2025, 0.1239], ["H", "2a", 0.8662, 0.3066, 0.8063], ["H", "2a", 0.8953, 0.3257, 0.2283], ["I", "2a", 0.08, 0.0432, 0.355], ["I", "2a", 0.2155, 0.26, 0.0602], ["I", "2a", 0.3036, 0.4813, 0.7763], ["I", "2a", 0.8531, 0.5025, 0.443], ["I", "2a", 0.9616, 0.0482, 0.6293]], "relaxed_in": "r²SCAN+rVV10", "starting_structure": "a measured one from the Crystallography Open Database"}, "ground_state": {"method": "r²SCAN+rVV10", "program": "dft", "energy_above_hull_meV_per_atom": 132, "magnetic_order": "none"}, "notes_on_the_results": {"notes": ["Electrons, whose edge lies at Γ: 2.91 mₑ along b, 110 at 13° from the normal to the ab plane and 180 at 13° from a, with a harmonic mean of 8.38. Within the layers the mass runs from 2.91 mₑ along b to 130 along c, with a harmonic mean of 5.69, or 5.50 with the heavier counted as 50. Their density-of-states mass, with all bands and valleys, is 5.97 mₑ. At the edge's own wavevector, the next band lies 0.02 eV higher. Among the states within 0.1 eV of the edge, that vertical distance falls to zero.", "Holes, whose edge lies at Γ: 0.88 mₑ along b, 23.5 along c and over 640 normal to the bc plane, with a harmonic mean of 2.55. Within the layers the mass runs from 0.88 mₑ along b to 23.5 along c, with a harmonic mean of 1.70. Their density-of-states mass, with all bands and valleys, is 5.30 mₑ. Two bands meet at the edge, to within 5 meV.", "With spin–orbit coupling the valence top is at a point near k = (0.33, 0, 0), so the holes' masses may differ from these.", "The remaining notes are on the crystal's structure and ground state.", "The crystal's relaxation moved far from the starting structure.", "The ground state's band edges weren't searched for again with spin–orbit coupling, so its gap with that may be too wide."], "on_the_method": {"known_error": "We have no test on bands as narrow as its electrons', whose masses depend strongly on the functional, and whose real carriers often hop as small polarons, while in our tests the holes' masses of nine semiconductors were 13% off HSE06's."}}, "run_times": {"this_property": ["r²SCAN+rVV10 single point with band energies, 7 runs (80 atoms, 15 k-points): from 35 s (bands at 1 k-point) to 12 min (bands at 258 k-points) on 16 vCPUs (Intel Xeon), summing to 44 min.", "BoltzTraP2, band interpolation and Boltzmann transport (80 atoms, 12 bands, 432 irreducible k-points): 12 s on 4 vCPUs (AMD EPYC).", "Together these used 12 vCPU-hours."]}}